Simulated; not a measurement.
{"formula": "CaZrO3", "space_group": "R-3c", "property": "Bader charges", "method": {"name": "r²SCAN, with Bader's analysis of the density", "program": "our DFT code", "known_error": "In our tests on over 100 crystals, our DFT code's and VASP's mean charges of an element differed by 0.01 e in the median, and by about 0.3 e at most, in perchlorates, where our DFT code's match a calculation with all the electrons."}, "notes": ["A Bader charge is not an oxidation state: in a salt it's usually smaller, and in an alloy it also counts how the atoms share the space.", "Our own script averages the atoms' charges, and gives any maximum of the density on a bond between two like atoms of a non-metal or metalloid to those atoms.", "The remaining notes are on the crystal's structure and ground state.", "The gap in r²SCAN is typically 20 to 30% too narrow, by our tests."], "structure": {"cell": {"a": 5.706, "c": 13.996}, "sites": [["Ca", "6a", 0, 0, 0.25], ["Zr", "6b", 0, 0, 0], ["O", "18e", 0.4031, 0, 0.25]], "relaxed_in": "r²SCAN", "starting_structure": "a calculated one from the Open Quantum Materials Database"}, "values": {"mean_charges_e": {"Ca": 1.61, "Zr": 2.66, "O": -1.42}, "mean_basin_volumes_Å3": {"Ca": 12.4, "Zr": 9.9, "O": 14.5}}, "ground_state": {"method": "r²SCAN", "program": "our DFT code", "energy_above_hull_meV_per_atom": 35, "magnetic_order": "none"}, "notes_on_the_results": {"notes": ["The remaining notes are on the crystal's structure and ground state.", "The crystal lies 35 meV per atom above another structure of this formula, a measured one (COD 1532747) in space group Pnma."]}, "run_times": {"this_property": ["Our DFT code, r²SCAN single point with Bader charges (10 atoms, 7×7×7 k-mesh): 9 s on 4 vCPUs (AMD EPYC)."]}}